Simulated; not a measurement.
{"title": "Os dissolved in CsCl-type RuSi", "series": ["Guests in CsCl-type RuSi, between the sites", "Guests in CsCl-type RuSi, on the Ru site", "Guests in CsCl-type RuSi, on the Si site", "Os in silicides, between the sites", "Os in silicides, on a metal's site", "Os in silicides, on a non-metal's site"], "method": "Plane-wave PAW DFT in our DFT code, in a neutral periodic cell of the ideal crystal, of fixed size, at 0 K, with no zero-point energy or spin–orbit coupling. The learned potential PET-OMat-S 1.0 proposed starting structures, and gives none of the values. r²SCAN relaxed them with quicker settings: a 2×2×2 k-mesh, a smearing of 0.2 eV, coarser grids, larger cores for a host's late metals, and plane waves that fade out around 390 eV. r²SCAN's energies are single points at those structures, on a 6×6×6 mesh (interpolated from a coarser one) with that cutoff at 570 eV and a search for lower electronic and magnetic states, and are extrapolated from a smearing of 0.1 eV to none. PBEsol, RPBE and optB86b-vdW gave single points on the coarse mesh, with spin only where r²SCAN has moments and with those structures stretched to each one's own lattice, and take r²SCAN's correction for the mesh.", "definitions": "A solution energy is that of putting one guest atom in the crystal, and is positive where that costs energy. The guest comes from hexagonal close-packed Os. A removed host atom goes to a reservoir at either of two limits. Each is where the host meets that pure element (hexagonal close-packed Ru; diamond-cubic Si) or, if that comes first, where the other element's vacancies cost nothing. Each method has its own limits, which are named as in r²SCAN. These are outer bounds, which ignore antisites, the host's other compounds and any that the guest would form. A relaxation volume is by how much the defect would swell a free crystal, from the cell's pressure. The strain energy is roughly what that swelling would take off the solution energy, and hasn't been taken off. A route's highest saddle includes the making of any vacancy, and so is its activation energy in equilibrium, along its easiest direction. Routes and sites that aren't listed aren't compared, and may be lower.", "known_errors": "These solution energies haven't been checked against measurements. Interstitials' barriers in compounds haven't been checked against measurements. In compounds, activation energies were on average 51% off the measured ones, and 9 of 10 were too high. That misses our mark for the values. In tests, a final mesh 1.6 times as dense moved 9 solution energies by 0.03 eV on average (0.9% of their size, and 0.06 eV at most). Cells of twice the size moved 15 solution energies by 0.05 eV on average (1.4% of their size, and 0.19 eV at most). VASP in our DFT code's place moved 9 solution energies by 0.01 eV on average (0.3% of their size, and 0.03 eV at most).", "doubts": ["Some of these results are doubtful; see the notes after them."], "host": {"name": "CsCl-type RuSi", "structure": "CsCl type", "space_group": "Pm-3m (221)", "r²SCAN lattice constants, Å": [2.914, 2.914, 2.914], "r²SCAN bulk modulus, GPa": 279, "supercell": "108 sites, at least 12.36 Å from their images", "formation energy, eV per atom": {"r²SCAN": -0.65, "PBEsol": -0.71, "RPBE": -0.6, "optB86b-vdW": -0.59}, "r²SCAN mean Bader charges, e": {"Ru": -0.78, "Si": 0.78}, "r²SCAN chemical potentials, in eV from the pure elements'": {"Si-rich": {"Ru": -1.3, "Si": 0.0}}}, "sites": {"on the Ru site": {"solution energy, eV": {"against pure Ru": {"r²SCAN": 0.61, "PBEsol": 0.62, "RPBE": 0.6, "optB86b-vdW": 0.6}, "Ru-rich (where Si vacancies cost nothing)": {"PBEsol": 0.11, "RPBE": -0.13, "optB86b-vdW": 0.03}, "Si-rich": {"r²SCAN": -0.69, "PBEsol": -0.81, "RPBE": -0.6, "optB86b-vdW": -0.58}}, "in r²SCAN": {"guest's nearest atoms' distances, Å": {"Si": [2.53, 2.53, 2.53, 2.53, 2.53, 2.53, 2.53, 2.53], "Ru": [2.92, 2.92, 2.92, 2.92, 2.92, 2.92]}, "guest's Bader charge, e": -1.26, "guest's Bader volume, Å³": 17.3, "guest's moment, μB": 0.0, "relaxation volume, Å³": 0.6, "those distances in the perfect crystal, Å": {"Si": [2.52, 2.52, 2.52, 2.52, 2.52, 2.52, 2.52, 2.52], "Ru": [2.91, 2.91, 2.91, 2.91, 2.91, 2.91]}, "guest's distance from the site, Å": 0.0, "largest move of a host atom, Å": 0.01, "strain energy of the fixed cell, eV": 0.0, "atoms around the guest (x y z from it, Å)": "Si -1.46 -1.46 1.46; Si 1.46 -1.46 1.46; Si -1.46 -1.46 -1.46; Si -1.46 1.46 1.46; Si 1.46 -1.46 -1.46; Si 1.46 1.46 1.46; Si -1.46 1.46 -1.46; Si 1.46 1.46 -1.46; Ru 0.00 0.00 2.92; Ru 0.00 0.00 -2.92; Ru 0.00 -2.92 0.00; Ru -2.92 0.00 0.00; Ru 2.92 0.00 0.00; Ru 0.00 2.92 0.00"}}, "on the Si site": {"solution energy, eV": {"against pure Si": {"r²SCAN": 3.95, "PBEsol": 4.26, "RPBE": 3.86, "optB86b-vdW": 3.97}, "Ru-rich (where Si vacancies cost nothing)": {"r²SCAN": 3.68, "PBEsol": 3.34, "RPBE": 3.39, "optB86b-vdW": 3.37}, "Si-rich": {"r²SCAN": 3.95, "PBEsol": 4.26, "RPBE": 3.86, "optB86b-vdW": 3.97}}, "agreement": "r²SCAN, PBEsol, RPBE and optB86b-vdW put its value against pure Si from 3.86 to 4.26 eV, a spread of 10% of r²SCAN's value.", "in r²SCAN": {"guest's nearest atoms' distances, Å": {"Ru": [2.57, 2.57, 2.57, 2.57, 2.57, 2.57, 2.57, 2.57], "Si": [2.92, 2.92, 2.92, 2.92, 2.92, 2.92]}, "guest's Bader charge, e": -0.01, "guest's Bader volume, Å³": 14.2, "guest's moment, μB": 1.49, "relaxation volume, Å³": 6.3, "those distances in the perfect crystal, Å": {"Ru": [2.52, 2.52, 2.52, 2.52, 2.52, 2.52, 2.52, 2.52], "Si": [2.91, 2.91, 2.91, 2.91, 2.91, 2.91]}, "guest's distance from the site, Å": 0.0, "largest move of a host atom, Å": 0.05, "strain energy of the fixed cell, eV": 0.03, "atoms around the guest (x y z from it, Å)": "Ru -1.48 -1.48 -1.49; Ru -1.48 1.48 1.49; Ru -1.48 -1.48 1.49; Ru 1.48 -1.48 1.49; Ru 1.48 -1.48 -1.49; Ru -1.48 1.48 -1.49; Ru 1.48 1.48 -1.49; Ru 1.48 1.48 1.49; Si 0.00 0.00 -2.92; Si 0.00 0.00 2.92; Si 0.00 -2.92 0.00; Si 0.00 2.92 0.00; Si -2.92 0.00 0.00; Si 2.92 0.00 0.00"}}, "added, as an interstitial": {"solution energy, eV": {"r²SCAN": 7.89, "PBEsol": 7.91, "RPBE": 7.25, "optB86b-vdW": 7.44}, "in r²SCAN": {"form": "The guest is on a site of Ru, 0.05 Å from its centre. Empty or shared site: Ru (4.1 Å from the guest). An atom of Ru (3.0 Å from the guest) lies off the sites, 2.17 Å from an atom of Si. An atom of Ru (5.2 Å from the guest) lies off the sites, 2.17 Å from an atom of Si.", "guest's nearest atoms' distances, Å": {"Si": [2.55, 2.55, 2.56, 2.56, 2.56, 2.56, 2.59, 2.59], "Ru": [2.93, 2.93, 2.96, 2.97, 2.97, 2.99, 2.99]}, "guest's Bader volume, Å³": 17.2, "guest's moment, μB": 0.0, "relaxation volume, Å³": 28.0, "atoms around the guest (x y z from it, Å)": "Si -1.43 -1.49 -1.49; Si 1.43 -1.49 -1.49; Si -1.46 -1.53 1.44; Si 1.46 -1.53 1.44; Si -1.46 1.44 -1.53; Si 1.46 1.44 -1.53; Si -1.84 1.29 1.28; Si 1.84 1.29 1.28; Ru 0.00 -2.93 -0.06; Ru 0.00 -0.05 -2.93; Ru 0.00 2.09 2.10; Ru -2.97 -0.09 -0.10; Ru 2.97 -0.09 -0.10; Ru 0.00 2.98 -0.26; Ru 0.00 -0.27 2.98", "strain energy of the fixed cell, eV": 0.51}}}, "compared": {"Ru-rich (where Si vacancies cost nothing)": {"lowest of these sites": {"r²SCAN": "Ru site", "PBEsol": "Ru site", "RPBE": "Ru site", "optB86b-vdW": "Ru site"}, "each route's highest saddle over the guest on its lowest site, eV": {"as an interstitial": {"r²SCAN": 9.3, "PBEsol": 8.72, "RPBE": 8.16, "optB86b-vdW": 8.23}, "by Ru vacancies": {"r²SCAN": 5.69, "PBEsol": 6.06, "RPBE": 5.28, "optB86b-vdW": 5.61}, "by Si vacancies": {"r²SCAN": 5.68, "PBEsol": 4.57, "RPBE": 4.7, "optB86b-vdW": 4.46}}, "lowest of these routes": {"r²SCAN": "by Si vacancies", "PBEsol": "by Si vacancies", "RPBE": "by Si vacancies", "optB86b-vdW": "by Si vacancies"}}, "Si-rich": {"lowest of these sites": {"r²SCAN": "Ru site", "PBEsol": "Ru site", "RPBE": "Ru site", "optB86b-vdW": "Ru site"}, "each route's highest saddle over the guest on its lowest site, eV": {"as an interstitial": {"r²SCAN": 9.57, "PBEsol": 9.64, "RPBE": 8.63, "optB86b-vdW": 8.83}, "by Ru vacancies": {"r²SCAN": 5.42, "PBEsol": 5.14, "RPBE": 4.81, "optB86b-vdW": 5.01}, "by Si vacancies": {"r²SCAN": 6.49, "PBEsol": 7.33, "RPBE": 6.11, "optB86b-vdW": 6.26}}, "lowest of these routes": {"r²SCAN": "by Ru vacancies", "PBEsol": "by Ru vacancies", "RPBE": "by Ru vacancies", "optB86b-vdW": "by Ru vacancies"}}}, "notes_on_the_results": {"doubts": ["In r²SCAN the guest and a vacancy on the Si sites still attract by 0.36 eV when 5.05 Å apart. If that comes from the cell's size, that site's solution, binding and activation energies are off by up to as much.", "The route by Ru vacancies has doubts, which its own record lists.", "The route by Si vacancies has doubts, which its own record lists."]}, "run_times": ["r²SCAN relaxation of the perfect supercell, in our DFT code (108 atoms): 90 s on 16 vCPUs (Intel Xeon).", "r²SCAN single points at the full cutoff, on the fine mesh with a search for lower electronic states, and on the coarse mesh, in our DFT code, 10 runs (108 to 109 atoms): 50 to 98 s each on one H100.", "single points in PBEsol, RPBE, optB86b-vdW, in our DFT code, 4 runs (108 to 109 atoms): 10 to 35 s each on one H100.", "relaxations of a reference crystal or molecule in each functional, in our DFT code, 8 runs (2 to 8 atoms): 6 to 31 s each on 8 vCPUs (AMD EPYC, AMD EPYC 9755).", "a search for single sites' forms with the learned potential PET-OMat-S 1.0, which only proposes structures, 2 runs (108 atoms): 48 to 50 s each on 4 vCPUs (AMD EPYC).", "r²SCAN relaxations of one site, in our DFT code, 2 runs (108 atoms): 107 to 517 s each on 8 vCPUs (AMD EPYC 9755).", "a search for forms and paths with the learned potential PET-OMat-S 1.0, which only proposes structures (109 atoms): 869 s on 8 vCPUs (Intel Xeon).", "a stretch of the search for the lowest path, which is many r²SCAN relaxations and elastic bands, in our DFT code (109 atoms): 215 s on one H100."]}